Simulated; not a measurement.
{"subject": "Segregation of Mo to the coincidence interface of Cu(111) with β-Si3N4(0001)", "series": ["Guests at the coincidence interface of Cu(111) with β-Si3N4(0001), in which the guest changes", "Mo at the interfaces of Cu (fcc), in which the other material or the faces that meet changes"], "method": "Plane-wave PAW r²SCAN, at a cutoff of 510 eV, with no spin–orbit coupling, zero-point energy or entropy. The periodic cell has 116 sites and one guest for every 0.50 nm² of the interface, 7.6 Å from its images. Its size is fixed, and its second interface, whose atoms are held, is 14.0 Å away across the Cu. The learned potential PET-MAD proposed forms at the interface from 20 starts. r²SCAN relaxed 6 of those forms, mostly the likeliest to be lowest. The perfect crystal, in a cell of 108 sites, was searched likewise. The starts had the guest both on sites and in holes, and an atom that it replaces goes to the perfect crystal. A guest beside a vacancy wasn't tried, and a large one may lie lower there. Nor was it tried on the sites of the Si3N4 or inside that, where it may lie lower. Relaxations ran to 0.015 eV/Å, looser than the program's default, on 6 k-points with a Gaussian smearing of 0.25 eV. Each energy is a single point on 42 k-points, at a smearing of 0.15 eV, with a search for lower electronic states, extrapolated to no smearing. In those the program solves a few k-points and interpolates to the rest, which isn't its default, and the search's trials take a coarser mesh. The other cells' meshes are about as dense. The other methods are such single points on r²SCAN's lowest structures, scaled to their own volume of Cu: PBEsol (480 eV, lengths × 0.9964) and RPBE (480 eV, lengths × 1.0269). Neighbours are an element's atoms up to 1.25 times as far as its nearest. A segregation energy is a form's energy less that of the guest's lowest form in the perfect crystal, so a negative one means that the interface binds it. Whether the guest would dissolve or precipitate isn't tested.", "known_errors": "In our tests on 6 cases at interfaces, twice the area moved the lowest segregation energy by 0.04 eV on average (8% of the mean size, and at most 0.11 eV), and the change in the work of separation by 0.07 eV on average (8% of the mean size, and at most 0.18 eV). Harder searches on other potentials found a form over 0.05 eV lower, in the bulk or at the interface, in none of 20 random cases, and on the faces in 4 of 20. None of those tests had a compound wire or SiO2. ", "lab_check": "Too few measurements could be compared to pass or fail our segregation energies at interfaces. Against the only one, a loosely measured enthalpy at Al's interface with Al₂O₃, r²SCAN bound the guest too weakly, by 57% of the measured size.", "clean_interface": {"method": "r²SCAN", "surface_cells_of_wire_and_partner": [9, 1], "angle_between_their_shortest_lattice_vectors_deg": 0.0, "wire_strain_percent": 0, "partner_principal_strains_percent": [-0.3, -0.3], "wire_thickness_A": 14.0, "partner_thickness_A": 11.8, "wire_atoms_in_a_full_layer": 9, "wire_atoms_added_at_the_interface": -3, "wires_outer_layers": [{"atoms": 6, "spacing_from_the_partners_first_layer_A": 1.36}], "pairs_across_the_interface": {"Cu-N": {"shortest_A": 2.0, "within_2.44_A": {"pairs_per_nm2": 12.0, "mean_A": 2.01}}, "Cu-Si": {"shortest_A": 2.43, "within_2.92_A": {"pairs_per_nm2": 12.0, "mean_A": 2.51}}}, "work_of_separation_J_m2": 2.74, "parted_face": "The faces keep the interface's own arrangement or number of atoms, so they aren't both perfect.", "work_of_adhesion_against_a_perfect_face_J_m2": 2.17, "work_of_parting_one_layer_within_the_wire_J_m2": 2.68, "found_by": "learned potentials' searches over translations and the number of the wire's atoms, with the lowest forms relaxed in r²SCAN. The orientation and termination were chosen, and the interface was kept sharp."}, "in_the_perfect_crystal": [{"form": "in place of Cu", "r²SCAN": {"site_without_the_guest": {"neighbours": "12 Cu at a mean 2.53 Å", "Voronoi_volume_A3": 11.4}, "guest_to_neighbours_A": {"Cu": [2.57, 2.57, 2.57, 2.57, 2.57, 2.57, 2.57, 2.57, 2.57, 2.57, 2.57, 2.57]}, "guest_Voronoi_volume_A3": 12.0, "largest_move_of_the_host_A": 0.05, "guest_Bader_charge_e": 0.55, "guest_Hirshfeld_moment_muB": 0.0}, "PBEsol": {"guest_Hirshfeld_moment_muB": 0.0}, "RPBE": {"guest_Hirshfeld_moment_muB": 0.0}}], "at_the_interface": [{"form": "in place of Cu, 0.7 Å from the plane", "such_places_per_nm2": 6.02, "r²SCAN": {"site_without_the_guest": {"neighbours": "1 N at a mean 2.00 Å, 7 Cu at a mean 2.52 Å and 2 Si at a mean 2.69 Å", "Voronoi_volume_A3": 12.2}, "guest_to_neighbours_A": {"N": [2.01], "Cu": [2.49, 2.51, 2.56, 2.58, 2.59, 2.59, 2.6], "Si": [2.57, 2.83, 3.2]}, "guest_Voronoi_volume_A3": 12.9, "largest_move_of_the_host_A": 0.16, "guest_Bader_charge_e": 0.76, "guest_Hirshfeld_moment_muB": 0.98, "segregation_energy_eV": -0.63}, "PBEsol": {"guest_Hirshfeld_moment_muB": 0.0}, "RPBE": {"guest_Hirshfeld_moment_muB": 0.81}}, {"form": "in place of Cu, 0.7 Å from the plane", "such_places_per_nm2": 6.02, "r²SCAN": {"site_without_the_guest": {"neighbours": "1 N at a mean 2.01 Å, 7 Cu at a mean 2.57 Å and 3 Si at a mean 2.94 Å", "Voronoi_volume_A3": 12.8}, "guest_to_neighbours_A": {"N": [2.09], "Cu": [2.57, 2.57, 2.62, 2.63, 2.63, 2.66, 2.71], "Si": [2.61, 3.18, 3.23]}, "guest_Voronoi_volume_A3": 13.5, "largest_move_of_the_host_A": 0.2, "guest_Bader_charge_e": 0.82, "guest_Hirshfeld_moment_muB": 1.96, "segregation_energy_eV": -0.24}}, {"form": "in place of Cu, 2.7 Å from the plane", "such_places_per_nm2": 6.02, "r²SCAN": {"site_without_the_guest": {"neighbours": "11 Cu at a mean 2.53 Å", "Voronoi_volume_A3": 12.3}, "guest_to_neighbours_A": {"Cu": [2.44, 2.51, 2.52, 2.55, 2.58, 2.61, 2.62, 2.63, 2.64, 2.65, 2.66]}, "guest_Voronoi_volume_A3": 13.0, "largest_move_of_the_host_A": 0.19, "guest_Bader_charge_e": 0.57, "guest_Hirshfeld_moment_muB": 0.96, "segregation_energy_eV": -0.12}}, {"form": "in place of Cu, 1.8 Å from the plane (the roomiest site)", "such_places_per_nm2": 6.02, "r²SCAN": {"site_without_the_guest": {"neighbours": "10 Cu at a mean 2.51 Å", "Voronoi_volume_A3": 13.0}, "guest_off_that_site_A": 1.06, "guest_to_neighbours_A": {"N": [2.38], "Cu": [2.54, 2.56, 2.59, 2.65, 2.73, 2.79, 2.92, 2.98], "Si": [2.72, 3.09]}, "guest_Voronoi_volume_A3": 14.8, "largest_move_of_the_host_A": 0.47, "guest_Bader_charge_e": 0.75, "guest_Hirshfeld_moment_muB": 1.95, "segregation_energy_eV": 0.06}}, {"form": "in place of Cu, 2.7 Å from the plane (the tightest site)", "such_places_per_nm2": 6.02, "r²SCAN": {"site_without_the_guest": {"neighbours": "12 Cu at a mean 2.53 Å", "Voronoi_volume_A3": 11.4}, "guest_to_neighbours_A": {"Cu": [2.53, 2.53, 2.54, 2.54, 2.55, 2.55, 2.55, 2.56, 2.58, 2.59, 2.6, 2.61]}, "guest_Voronoi_volume_A3": 11.9, "largest_move_of_the_host_A": 0.12, "guest_Bader_charge_e": 0.52, "guest_Hirshfeld_moment_muB": 0.82, "segregation_energy_eV": 0.09}}, {"form": "interstitial, 1.3 Å from the plane, towards the Si3N4", "such_places_per_nm2": 2.01, "r²SCAN": {"nearest_site_of_the_clean_cell_A": 2.48, "guest_to_neighbours_A": {"N": [2.39, 2.39, 2.39, 2.42, 2.42, 2.42], "Cu": [2.62, 2.62, 2.62], "Si": [2.77, 2.77, 2.77, 2.82, 2.82, 2.83]}, "guest_Voronoi_volume_A3": 12.7, "largest_move_of_the_host_A": 0.18, "guest_Bader_charge_e": 1.05, "guest_Hirshfeld_moment_muB": 0.09, "segregation_energy_eV": 0.5}}], "lowest_form": {"segregation_energy_eV": {"r²SCAN": -0.63, "PBEsol": -0.47, "RPBE": -0.64}, "agreement": "The methods agree on the sign. In r²SCAN, PBEsol and RPBE the interface binds the guest. They span 0.17 eV, or 27% of the largest."}, "cohesion": {"method": "The cell is parted between its two materials by 13 Å of vacuum, with a dipole correction, and relaxed. The change in the work of separation is the guest's energy on the faces less that in its lowest form at the interface (Rice and Wang's measure), so a positive one strengthens it and a negative one embrittles it. This is ideal brittle parting, with no plasticity, and it matters only as far as the guest gathers there. r²SCAN relaxed 8 of the potential's forms on the faces. Some places that would also draw an added Cu atom out of the perfect crystal aren't counted for an added guest. The two materials stay joined at the cell's second interface.", "lab_check": "This sort missed its lab check, of the sign of a guest's effect on adhesion. With the guest in the lowest form that counted on either face, r²SCAN (in some cases r²SCAN+rVV10) had the right sign in 12 of 13 cases where it lowers a measured adhesion, and in 6 of 11 where it raises one (3 of 11 before we found values on oxides' faces unsound, and stopped counting them). With the guest kept on the wire's face those were 9 of 13 and 9 of 11. Most of the measurements are loose, and a bare face can be far more reactive than a real one.", "doubts": ["Some of these results are doubtful; see the notes after them."], "with_the_guest_on_the_face_of_the_wire": {"form": "in place of Cu, 1.9 Å beneath the outermost plane of the face of Cu", "r²SCAN": {"site_without_the_guest": {"neighbours": "12 Cu at a mean 2.51 Å", "Voronoi_volume_A3": 11.2}, "guest_to_neighbours_A": {"Cu": [2.49, 2.49, 2.52, 2.56, 2.56, 2.56, 2.56, 2.56, 2.57, 2.62, 2.62, 2.63]}, "guest_Voronoi_volume_A3": 11.8, "largest_move_of_the_host_A": 0.18, "guest_Bader_charge_e": 0.55, "guest_Hirshfeld_moment_muB": 0.84, "change_in_work_function_eV": -0.07, "segregation_energy_eV": 0.05}, "PBEsol": {"guest_Hirshfeld_moment_muB": 0.0}, "RPBE": {"guest_Hirshfeld_moment_muB": 0.53}, "change_in_work_of_separation_eV_per_guest": {"r²SCAN": 0.68, "PBEsol": 0.52, "RPBE": 0.68}}, "with_the_guest_on_the_face_of_the_other_material": {"form": "added, 0.6 Å beyond the outermost plane of the face of Si3N4", "r²SCAN": {"guest_to_neighbours_A": {"N": [1.73]}, "largest_move_of_the_host_A": 1.27, "guest_Bader_charge_e": 1.07, "guest_Hirshfeld_moment_muB": 1.95, "change_in_work_function_eV": -1.31}, "PBEsol": {"guest_Hirshfeld_moment_muB": 1.82}, "RPBE": {"guest_Hirshfeld_moment_muB": 1.96}}, "notes_on_the_results": {"doubts": ["Relaxed again without the guest, the host of the form on the Si3N4 ends in another form, 0.19 eV below the clean parted cell in r²SCAN. The guest's energies there count from that host. If it takes that form only once the guest has gone, they're too high by as much.", "The clean Cu parts more easily within itself, so this isn't where the joint would break, and its own atoms may also gain by staying on the other face.", "So its faces are metastable, and the value of a guest that disturbs them is unsure by up to about 0.7 eV.", "The bare Si3N4 is rough and soft. "]}}, "structure": {"about": "The lowest form at the interface, relaxed in r²SCAN, in Å, from the guest outwards. The interface is normal to z.", "cell": [[7.585, 0.0, 0.0], [-3.792, 6.569, 0.0], [0.0, 0.0, 25.863]], "atoms": "Mo 0.00 0.00 0.00; N -0.14 1.31 1.51; Cu -1.26 0.77 -2.01; Cu 2.51 0.20 0.04; Cu 0.04 -1.51 -2.07; Si -1.18 -1.79 1.41; Cu 1.31 0.78 -2.08; Cu -2.59 -0.05 0.04; Cu 1.43 -2.16 0.04; Cu -1.17 2.32 0.05; Si 1.53 1.91 1.43; Si -0.99 0.78 2.94; N 0.18 -2.88 1.46; N -1.16 -0.93 2.96; Cu -2.46 -1.44 -2.02; Cu 2.58 -1.42 -1.96; Cu 0.04 2.96 -2.02; N 2.26 1.42 2.93; N 3.69 -0.59 1.45; N -2.57 1.46 2.82; Cu -1.22 -0.70 -4.08; Cu -3.75 0.79 -2.02; Cu -2.48 2.94 -2.02; Cu 0.02 1.48 -4.09; Cu 1.30 -0.72 -4.09; Si 3.42 -2.31 1.41; Cu -3.83 2.31 0.02; N -0.14 1.23 4.38; N 2.63 -2.71 2.93; Si -3.93 0.39 2.88; Si -1.16 -1.90 4.38; Si 1.44 1.92 4.37; Cu -2.50 1.48 -4.11; Cu 0.04 -2.92 -4.12; Cu 2.57 1.48 -4.12; Si -2.76 3.19 2.88; N 0.25 -2.91 4.36; Cu 2.56 -2.90 -4.07; Cu 3.82 -0.71 -4.05; N 3.64 -0.52 4.36; Si -0.96 0.76 5.83; N 5.06 -2.93 1.30; Si 3.46 -2.24 4.37; N -1.13 -0.96 5.83; Cu 0.03 0.01 -6.14; Cu -5.02 2.94 -2.07; N 2.25 1.43 5.82; N -2.54 1.45 5.81; Cu -1.25 -2.18 -6.13; Cu -2.50 0.00 -6.14; Cu 1.29 -2.18 -6.14; Cu 2.55 0.01 -6.13; Cu 1.29 2.21 -6.14; Cu -1.23 2.21 -6.15; N 2.63 -2.70 5.83; Si -3.93 0.42 5.81; Cu 5.08 -2.90 -4.07; Si -2.74 3.17 5.81; N 5.04 -2.93 4.34; N -0.12 1.22 7.27; Cu 3.82 -2.18 -6.13; Cu -3.77 2.20 -6.18; Si -1.15 -1.90 7.29; Si 1.46 1.92 7.28; N 0.25 -2.92 7.27; N 3.64 -0.52 7.27; Cu 0.01 -1.46 -8.18; Cu 1.29 0.74 -8.18; Cu -1.24 0.73 -8.20; Si 3.46 -2.25 7.28; Cu 2.55 -1.46 -8.18; Cu -2.51 -1.48 -8.22; Cu 0.04 2.94 -8.23; Si -0.95 0.76 8.72; N -1.13 -0.96 8.74; Cu -3.78 0.72 -8.20; Cu -2.51 2.93 -8.20; N 2.27 1.44 8.73; N -2.53 1.45 8.74; N 5.05 -2.93 7.28; N 2.64 -2.70 8.73; Si -3.92 0.42 8.72; Si -2.73 3.16 8.72; Cu -5.06 2.93 -8.23; N -0.11 1.23 10.16; Cu 1.27 -0.74 -10.19; Cu 0.06 1.48 -10.24; Cu -1.26 -0.75 -10.25; Si -1.15 -1.89 10.21; Si 1.47 1.93 10.21; N 0.24 -2.91 10.16; Cu -2.52 1.46 -10.22; Cu -0.03 -2.90 -10.24; Cu 2.54 1.47 -10.25; N 3.66 -0.54 10.16; Cu 3.80 -0.78 -10.24; Cu 2.56 -2.93 -10.26; Si 3.47 -2.26 10.21; Si -0.91 0.74 11.60; N -1.13 -0.95 11.64; N 5.06 -2.93 10.24; N 2.28 1.44 11.64; N -2.53 1.45 11.60; Cu 5.07 -2.92 -10.53; Cu 0.05 0.02 -12.21; N 2.64 -2.71 11.64; Si -3.95 0.40 11.60; Si -2.72 3.20 11.60; Cu 1.21 -2.18 -12.21; Cu -1.16 2.12 -12.22; Cu 2.53 -0.07 -12.21; Cu -2.63 -0.07 -12.22; Cu -1.24 -2.11 -12.58; Cu 1.33 2.11 -12.58; Cu -3.80 2.30 -12.22; Cu 3.70 -2.22 -12.58"}, "run_times": ["relaxations with the learned potential PET-MAD, which propose the guest's sites, 3 runs (108 to 116 atoms): 74 to 197 s each on 16 vCPUs (Intel Xeon).", "r²SCAN relaxation, 15 runs (108 to 116 atoms): 95 to 1,582 s each on 8 vCPUs (AMD EPYC, Intel Xeon).", "r²SCAN relaxation, in which at least one calculation stopped for want of memory, 2 runs: 1,822 to 1,928 s each on 8 vCPUs (Intel Xeon).", "r²SCAN relaxation, 2 runs (109 to 117 atoms): 445 to 509 s each on 16 vCPUs (Intel Xeon).", "r²SCAN single point, with a search for lower electronic states, in the DFT code, 3 runs (108 to 116 atoms): 29 to 62 s each on one H200.", "r²SCAN single point, with a search for lower electronic states, in the DFT code, 11 runs (108 to 117 atoms): 25 to 65 s each on one H100.", "PBEsol stresses of the perfect crystal, for its lattice, in the DFT code (1 atoms): 4 s on 16 vCPUs (AMD EPYC).", "PBEsol single point, with a search for lower electronic states, in the DFT code, 7 runs (108 to 117 atoms): 24 to 39 s each on one H100.", "PBEsol single point, with a search for lower electronic states, in the DFT code, 2 runs (108 to 116 atoms): 22 to 25 s each on one H200.", "RPBE stresses of the perfect crystal, for its lattice, in the DFT code (1 atoms): 5 s on 16 vCPUs (AMD EPYC).", "RPBE single point, with a search for lower electronic states, in the DFT code, 7 runs (108 to 117 atoms): 23 to 64 s each on one H100.", "RPBE single point, with a search for lower electronic states, in the DFT code, 2 runs (116 atoms): 24 to 31 s each on one H200.", "r²SCAN relaxation, 8 runs (116 to 117 atoms): 20 to 42 s each on one H100."]}